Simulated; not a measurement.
{"title": "Ordered monolayers of R–PO(OH)₂ (R = 12,12,12-trifluorododecyl) on bare monoclinic WO₃(001)", "method": "Plane-wave PAW DFT in VASP 6.6.1, at 0 K with no vibrations. rev-vdW-DF2 relaxed the structures, and r²SCAN+rVV10, optB88-vdW and BEEF-vdW are single points on those. The three vdW-DFs use VASP's recommended PAW datasets at 500 eV, and r²SCAN+rVV10 harder ones at 600 eV. The single points have real-space projectors, a dipole correction and on a metal a finer mesh of k-points than the relaxations. Smearing is Gaussian, of 0.15 eV on a metal and otherwise 0.03, and energies are extrapolated to none. At each density, rigid molecules with extended chains were packed from random starts, the learned potential PET-MAD-S with D3 relaxed and varied the best of those, and DFT relaxed the lowest few. The free molecule is the lowest of up to four conformers, with its chain extended. A second search on the potential began from the lowest arrangements of the heads and their protons that it had found with ethyl tails.", "known_errors": "This kind of calculation missed our marks against measured monolayers, each of which was compared at its measured density, or else at the one with the lowest energy per molecule. For 33 layers the change of work function was off by 0.5 to 0.6 eV (69 to 87%, by the functional), mostly too negative, which is about as poor as guessing one value. Only 8 of those were measured from a clean face, and there rev-vdW-DF2 was off by 0.4 eV (56%). The tilts of 22 were off by 23° (109%), mostly too large. The thicknesses of 13 were off by 18%, and the densities of 18 by 19%, both mostly too small. The energies are unchecked. A second, harder search of 55 random layers found a packing over 0.1 eV lower for 3 of them, by up to 0.3 eV (16%). It moved their changes of work function, which depend strongly on the packing, by about 0.14 eV (12%) on average, and by up to 1.6 eV. Finer k-points moved 16 layers' energies by at most 0.02 eV (0.3% on average). The layer is a perfect crystal with at most three molecules in its cell, on a flat face. So small a cell can space the heads unevenly, which overstates a layer's crowding. A real layer has disordered chains, domains and pinholes, and may rebuild the face, as thiolates do on Cu, Ag and Au by binding adatoms. The search started from the stated form of the head, with acidic protons free to move, so another form may be lower. No barrier to forming the layer, or to its falling apart, was calculated. The energies leave out the entropy that a gas loses on binding, and any solvent, so they don't by themselves say which density forms. ", "face": {"name": "bare monoclinic WO₃(001)", "made": "The slab was cut from the bulk crystal, with 4 layers of octahedra, of which the lowest 2 are held. Half of the outer W keep their upright O. Its back is bare and relaxed. It keeps the lattice constants of r²SCAN+rVV10, and was relaxed again in each layer's own cell.", "caveat": "The crystal's relaxed lattice is up to 2.5% from the measured one (Acta Cryst. B 25, 1420), and the slab's W planes lie 3 to 4% further apart than in that relaxed crystal."}, "molecule": {"formula": "C₁₂H₂₄F₃O₃P", "smiles": "OP(=O)(O)CCCCCCCCCCCC(F)(F)F", "R": "12,12,12-trifluorododecyl"}, "equation": "R–PO(OH)₂ → RPO₃H* + H*", "notation": "* marks what is on the face, and a negative energy is downhill from the clean face and the gas. The H* is on one of the face's anions. A tilt is from the face's normal, and the thickness runs from the clean face's highest atom to each molecule's highest, both other than H, and is averaged over the cell's molecules. The change of work function is that of the vacuum level over the face, against that under the slab. It leaves out band bending.", "layers": [{"molecules_per_nm²": 3.69, "area_per_molecule_Å²": 27.1, "molecules_in_the_cell": 2, "k_points": "2×2", "energy_of_the_equation_per_molecule_eV": {"rev-vdW-DF2": -2.88, "r²SCAN+rVV10": -3.05, "optB88-vdW": -3.47, "BEEF-vdW": -2.13}, "energy_per_area_in_rev-vdW-DF2_eV_per_nm²": -10.6, "change_of_work_function_eV": {"rev-vdW-DF2": -0.74, "r²SCAN+rVV10": -0.74, "optB88-vdW": -0.75, "BEEF-vdW": -0.74}, "tilt_of_each_tail_degrees": [49, 49], "thickness_Å": 12.6, "gauche_bonds_within_the_cell's_tails": 0, "each_molecule's_bonds_to_the_face_Å": ["O–W 2.18", "O–W 2.18"], "packings_relaxed_with_the_potential": 476, "DFT's_other_packings_above_it_eV_per_molecule": [0.0, 0.02], "doubts": ["Some of these results are doubtful; see the notes after them."], "notes_on_the_results": {"doubts": ["Protons moved as it relaxed. In each cell the molecules have given none to the face, where by the equation they give 2. The values are of the relaxed structure."]}}, {"molecules_per_nm²": 1.84, "area_per_molecule_Å²": 54.2, "molecules_in_the_cell": 1, "k_points": "2×2", "energy_of_the_equation_per_molecule_eV": {"rev-vdW-DF2": -2.88, "r²SCAN+rVV10": -3.01, "optB88-vdW": -3.41, "BEEF-vdW": -2.38}, "energy_per_area_in_rev-vdW-DF2_eV_per_nm²": -5.3, "change_of_work_function_eV": {"rev-vdW-DF2": -0.96, "r²SCAN+rVV10": -0.97, "optB88-vdW": -0.97, "BEEF-vdW": -0.97}, "tilt_of_each_tail_degrees": [69], "thickness_Å": 7.3, "gauche_bonds_within_the_cell's_tails": 0, "each_molecule's_bonds_to_the_face_Å": ["O–W 2.12"], "packings_relaxed_with_the_potential": 239, "DFT's_other_packings_above_it_eV_per_molecule": [0.0, 0.06], "doubts": ["Some of these results are doubtful; see the notes after them."], "notes_on_the_results": {"doubts": ["Protons moved as it relaxed. In each cell the molecules have given none to the face, where by the equation they give 1. The values are of the relaxed structure."]}}], "between_the_densities": {"molecules_per_nm²_with_the_lowest_energy_per_molecule": {"rev-vdW-DF2": 1.84, "r²SCAN+rVV10": 3.69, "optB88-vdW": 3.69, "BEEF-vdW": 1.84}, "one_density_is_within_0.05_eV_of_the_lowest_in_every_method": false, "energy_of_each_added_molecule_eV": {"from 1.84 to 3.69 per nm²": {"rev-vdW-DF2": -2.9, "r²SCAN+rVV10": -3.1, "optB88-vdW": -3.5, "BEEF-vdW": -1.9}}, "note": "An added molecule's energy is a small difference between two layers, which magnifies their errors several times."}, "structure_of_one_layer": {"molecules_per_nm²": 3.69, "cell_Å": [[5.187, 5.208, 0.0], [-5.229, 5.208, 0.0], [0.0, 0.0, 54.0]], "atoms_Å": ["O -0.80 6.32 1.00 held", "O -1.10 1.44 1.01 held", "O 2.88 4.85 2.70 held", "O -2.56 7.49 2.78 held", "O -4.86 5.13 2.78 held", "W 4.05 6.33 2.66 held", "W -1.08 6.26 2.66 held", "O -2.29 4.81 2.75 held", "O 0.05 7.77 3.19 held", "W -3.74 3.76 3.41 held", "W 1.56 3.66 3.41 held", "O 0.37 5.11 3.17 held", "O 2.63 7.51 3.17 held", "O 0.11 2.53 3.24 held", "O 4.07 5.95 4.96 held", "O -1.42 6.23 4.98 held", "O 1.92 3.69 5.10 held", "O -3.69 4.07 5.10 held", "O 0.40 7.39 6.67 held", "O -2.21 2.54 6.73 held", "O 0.05 4.71 6.72 held", "W -1.01 6.20 6.66 held", "W -1.07 1.10 6.66 held", "O 0.46 2.13 6.73 held", "O 2.63 5.15 7.22 held", "W 1.60 3.62 7.29 held", "W -3.71 3.69 7.29 held", "O -0.02 9.96 7.22 held", "O -2.19 7.70 7.23 held", "O -2.53 5.11 7.28 held", "O -0.68 6.24 8.86 held", "O -0.98 1.37 8.87 held", "O 1.50 8.46 9.00", "O 1.21 3.56 9.01", "O 3.14 4.64 10.55", "O -2.55 7.24 10.68", "O -4.63 5.14 10.66", "W 4.21 6.16 10.60", "W -1.00 6.15 10.60", "O -2.03 4.59 10.62", "O 0.02 7.74 11.13", "W 1.58 8.76 11.15", "W 1.61 3.57 11.15", "O 0.58 5.15 11.06", "O 2.66 7.23 11.09", "O 0.09 2.50 11.20", "O 4.20 5.82 12.78", "O -1.23 6.03 12.79", "O 1.99 3.62 12.88", "O -3.50 3.89 12.88", "O 0.66 7.15 14.47", "O -1.94 2.48 14.58", "O 0.13 4.51 14.68", "W -0.89 6.12 14.53", "W 4.30 6.15 14.52", "O 0.70 1.92 14.53", "O 2.72 5.10 15.03", "W 1.71 3.52 15.03", "W 1.65 8.75 15.02", "O 0.08 9.73 14.94", "O -1.93 7.67 14.87", "O -2.46 5.06 15.08", "O 1.68 8.37 16.76", "O 1.58 3.31 16.80", "O 4.47 6.38 16.68", "P 3.86 5.85 17.97", "O 2.43 6.44 18.23", "O 3.68 4.28 18.01", "C 4.88 6.19 19.42", "C 5.65 4.96 19.93", "C 6.57 5.29 21.11", "C 7.32 4.05 21.59", "C 8.28 4.32 22.75", "C 9.00 3.06 23.24", "C 9.97 3.33 24.39", "C 10.64 2.06 24.93", "C 11.59 2.33 26.10", "C 12.22 1.06 26.66", "C 13.13 1.36 27.85", "C 13.69 0.13 28.50", "F 14.56 0.42 29.51", "F 12.73 -0.69 29.03", "F 14.40 -0.66 27.60", "H 2.85 3.95 17.55", "H 4.19 6.57 20.19", "H 5.56 7.01 19.16", "H 4.92 4.19 20.24", "H 6.24 4.53 19.11", "H 7.28 6.07 20.81", "H 5.98 5.71 21.94", "H 7.89 3.62 20.74", "H 6.59 3.27 21.89", "H 7.72 4.77 23.59", "H 9.03 5.08 22.45", "H 8.25 2.31 23.55", "H 9.55 2.60 22.39", "H 9.42 3.83 25.22", "H 10.74 4.04 24.07", "H 11.19 1.56 24.11", "H 9.86 1.34 25.25", "H 11.05 2.86 26.90", "H 12.39 3.02 25.77", "H 11.42 0.36 26.98", "H 12.79 0.54 25.87", "H 12.58 1.91 28.64", "H 13.98 1.99 27.55", "O -0.58 6.20 16.69", "P -1.31 5.79 17.96", "O -2.73 6.46 18.10", "O -1.57 4.25 18.10", "C -0.36 6.17 19.45", "C 0.42 4.95 19.98", "C 1.35 5.29 21.14", "C 2.11 4.05 21.61", "C 3.08 4.32 22.77", "C 3.80 3.06 23.25", "C 4.77 3.32 24.40", "C 5.43 2.05 24.94", "C 6.39 2.33 26.11", "C 7.01 1.05 26.68", "C 7.92 1.36 27.87", "C 8.49 0.13 28.52", "F 9.36 0.43 29.52", "F 7.53 -0.68 29.05", "F 9.20 -0.65 27.62", "H -2.34 3.87 17.55", "H -1.09 6.52 20.20", "H 0.31 7.01 19.21", "H -0.30 4.18 20.29", "H 1.01 4.51 19.16", "H 2.06 6.08 20.83", "H 0.76 5.71 21.98", "H 2.67 3.63 20.75", "H 1.39 3.27 21.92", "H 2.53 4.77 23.61", "H 3.83 5.08 22.46", "H 3.05 2.31 23.56", "H 4.35 2.60 22.40", "H 4.23 3.82 25.23", "H 5.55 4.04 24.07", "H 5.99 1.55 24.12", "H 4.65 1.34 25.26", "H 5.84 2.86 26.91", "H 7.19 3.02 25.78", "H 6.21 0.36 26.99", "H 7.59 0.53 25.89", "H 7.38 1.91 28.65", "H 8.78 1.99 27.56", "H 2.18 1.99 17.49", "H 2.08 7.15 17.58"]}, "run_times": ["rev-vdW-DF2 relaxation of a molecule in VASP, with the learned potential PET-MAD-S choosing the steps, 4 runs (43 atoms): 434 to 1,027 s each on 32 vCPUs (AMD EPYC).", "single points of a molecule in VASP, in rev-vdW-DF2, optB88-vdW, BEEF-vdW (43 atoms): 532 s on 32 vCPUs (AMD EPYC).", "single points of a molecule in VASP, in r²SCAN+rVV10 (43 atoms): 418 s on 32 vCPUs (AMD EPYC).", "search over packings with the learned potential PET-MAD-S and D3, 10 runs (90 to 150 atoms): 828 to 2,150 s each on 32 vCPUs (AMD EPYC, Intel Xeon).", "rev-vdW-DF2 relaxation in VASP, with the learned potential PET-MAD-S choosing the steps, 9 runs (64 to 150 atoms): 1,078 to 5,600 s each on 32 vCPUs (AMD EPYC, Intel Xeon).", "single points in VASP, in rev-vdW-DF2, optB88-vdW, BEEF-vdW, 3 runs (64 to 150 atoms): 714 to 879 s each on 32 vCPUs (AMD EPYC).", "single points in VASP, in r²SCAN+rVV10, 3 runs (64 to 150 atoms): 1,304 to 1,618 s each on 32 vCPUs (AMD EPYC, Intel Xeon).", "single points in VASP, in rev-vdW-DF2, with spin, 2 runs (107 to 150 atoms): 533 to 640 s each on 32 vCPUs (AMD EPYC).", "search over packings with the learned potential PET-MAD-S and D3, 10 runs (77 to 107 atoms): 427 to 746 s each on 16 vCPUs (AMD EPYC, Intel Xeon)."]}